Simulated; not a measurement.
{"molecule": "Ru(EtCp)Me", "what": "How (ethylcyclopentadienyl)(methyl)ruthenium ionises, takes up an electron and breaks into ions, in the gas", "formula": "C8H12Ru", "ligands": {"EtCp": "ethylcyclopentadienyl", "Me": "methyl"}, "about": "Each species is calculated as one molecule in vacuum, in its lowest form found. Molecules are chosen to fill series, and some have never been made.", "series": ["The ions of M(EtCp)Me, in the gas", "The ions of RuMeX, in the gas", "The ions of Ru(EtCp)X, in the gas", "The ions of Ru(EtCp)₂₋ₙMeₙ, in the gas", "The ions of Ru(EtCp)Me(CO)ₙ, in the gas", "Ions by the loss of EtCp from M(EtCp)Me, in the gas", "Ions by the loss of X from RuMeX, in the gas", "Ions by the loss of EtCp from Ru(EtCp)X, in the gas", "Ions by the loss of EtCp from Ru(EtCp)Me(CO)ₙ, in the gas", "Ions by the loss of Me from M(EtCp)Me, in the gas", "Ions by the loss of Me from RuMeX, in the gas", "Ions by the loss of X from Ru(EtCp)X, in the gas", "Ions by the loss of Me from Ru(EtCp)Me(CO)ₙ, in the gas"], "method": {"program": "PySCF 2.15.1, with density fitting. Our own code converges most of its orbitals, by direct minimisation, moves the atoms, and does some of its sums in a faster order.", "structures": "Relaxed in ωB97X-D3(BJ) and def2-TZVP (def2-SVP on C and H past 12 atoms), with core potentials beyond Kr, and with diffuse s and p functions for an anion. Differences of its forces gave the harmonic vibrations. Hirshfeld's charges and spins rest on spherical, spin-restricted Hartree–Fock atoms in their ground configurations, with fractional fillings.", "search": "A neutral's shapes, conformers and spins were searched with the learned potential OrbMol-v2, and then with DFT. Each ion was relaxed in its likely spins, first in def2-SVP, from the neutral's structure, from forms that the potential proposed and, with up to 8 atoms, from stretched and bent ones. It's the lowest form that any start reached, even if its bonds changed. Other isomers weren't searched for, and may lie lower.", "energies": "Differences of single points on those structures, with all electrons and scalar relativity (X2C), in x2c-TZVPPall with diffuse s, p and d functions (on H, x2c-TZVPall with a diffuse s). Each electronic state is the lowest found in ωB97X-D3(BJ), and the other methods start from it. Open shells are unrestricted, and so is a singlet where that was found to lower it. The main method is ωB97M-V, whose VV10 term is added after convergence, and B2GP-PLYP is a double hybrid. Each species has the spin that is lowest in ωB97M-V, unless all three other functionals put another lower. PBE0, and r²SCAN more so, tend to spread a hole or an extra electron too widely, which makes such ions too stable. An anion counts only if it holds its electron, in ωB97M-V and at its own structure, since the energy of one that doesn't depends on the basis.", "shared_terms": "Every method's value includes the same spin–orbit shift, from two-component X2C with Boettger's screening, in a split-valence basis, with 30% exact and 70% non-collinear Slater exchange, whose spin part is scaled where a transition metal's spin would otherwise change. In tests that scaling itself lowered a state by up to 0.14 eV (2% of an ionisation energy), and which states had it isn't recorded. The shift can also miss much of a degenerate level's lowering, which matters most in small radicals of heavy metals. Adiabatic values and thresholds are for 0 K, with the same unscaled zero-point energies. Vertical ones have none. An affinity is positive where the anion lies below the neutral.", "neutrals_whose_search_was_refined_in_PBE0-D3(BJ)_in_dft": ["EtCp", "Ru(EtCp)", "CH3"]}, "checks_against_measurements": ["On 24 measured vertical ionisation energies of transition metals' compounds (d⁰ and d¹⁰ halides and oxides, metallocenes and two carbonyls), ωB97M-V is off by a mean of 0.22 eV (2.3%), which passes the limit of 5% that was set beforehand, as do its trends. It had no case like this one, so this counts as unchecked.", "On 23 measured adiabatic ionisation energies of transition metals' compounds (small oxides, carbonyls, Cp compounds and three monofluorides), ωB97M-V is off by a mean of 0.22 eV (2.9%), which passes the limit of 5% that was set beforehand, as do its trends. It had no case like this one, so this counts as unchecked.", "On 36 measured adiabatic electron affinities of transition metals' compounds (mostly oxides and carbonyls, with only two halides), ωB97M-V is off by a mean of 0.20 eV (9.8%), which passes the limit of 12% that was set beforehand, as do its trends. It had no case like this one, so this counts as unchecked.", "On 14 measured vertical detachment energies (two thirds of them of metal halides' closed-shell anions), ωB97M-V is off by a mean of 0.13 eV (2.7%), but that is too few to judge. It gave no value for 1 more. Its mean signed error is -2.0%, and its largest is 0.22 eV. Its differences between related molecules are 17% off, and 5 of the 5 that are clearly not zero have the right sign. The other methods' mean errors are PBE0-D3(BJ) 11.1% on 14, r²SCAN-D4 15.0% on 14, B2GP-PLYP-D3(BJ) 5.4% on 14, CCSD(T) 1.2% on 14.", "On 16 measured thresholds of dissociative ionisation (of halomethanes, three hydrides and three carbonyls), ωB97M-V is off by a mean of 0.25 eV (2.1%), which passes the limit of 3% that was set beforehand, as do its trends. It had no case like this one, so this counts as unchecked.", "Vertical affinities and the other thresholds have no check of their own."], "check_of_the_search": "120 of these molecules, of up to 25 atoms, were drawn at random and calculated again from other starts, with twice the search. Of 63 main-group ones, 59 kept their ionisation energies and adiabatic affinity within 0.05 eV (about 0.5% of an ionisation energy), and in 1 a value changed by over 0.2 eV or only one search found the ion. Of 57 with a transition metal, 54 kept their ionisation energies and adiabatic affinity within 0.05 eV (about 0.5% of an ionisation energy), and in none a value changed by over 0.2 eV or only one search found the ion.", "check_in_a_second_code": "Psi4 1.11 repeated ωB97M-V's single points for 56 small molecules drawn at random, from its own first guess and with no search for the electronic state. Of 99 adiabatic ionisation energies and affinities, 88 agree within 0.02 eV (about 0.2% of an ionisation energy, or 1% of an affinity), and 9 differ by over 0.1 eV. In 8 of those Psi4's total energies are the higher, as they would be if it stopped in a higher state. The median difference is 0.3 meV. ", "doubts": ["Some of these results are doubtful; see the notes after them."], "ionisation": {"vertical_ionisation_energy": {"eV": {"ωB97M-V": 7.06, "PBE0-D3(BJ)": 6.96, "r²SCAN-D4": 6.91, "B2GP-PLYP-D3(BJ)": 7.11}, "agreement": "They agree on its sign, and span 0.20 eV (3% of ωB97M-V's).", "of_which_eV": {"spin–orbit": -0.01}}, "adiabatic_ionisation_energy": {"eV": {"ωB97M-V": 6.75, "PBE0-D3(BJ)": 6.66, "r²SCAN-D4": 6.57, "B2GP-PLYP-D3(BJ)": 6.79}, "agreement": "They agree on its sign, and span 0.22 eV (3% of ωB97M-V's).", "of_which_eV": {"zero-point": 0.02, "spin–orbit": 0.0}}, "the_ion's_relaxation_from_the_neutral's_structure_in_ωB97M-V_eV": -0.34, "the_orbital_that_is_emptied_in_ωB97M-V": {"percent_on": {"Ru 4d": 79, "C 2p": 19}, "rms_radius_Å": 1.4, "without_that_electron_it_is_a": "doublet"}}, "attachment": {"vertical_electron_affinity": {"eV": {"ωB97M-V": 0.07, "PBE0-D3(BJ)": 0.16, "r²SCAN-D4": 0.26, "B2GP-PLYP-D3(BJ)": 0.15}, "agreement": "They agree on its sign, and span 0.19 eV (271% of ωB97M-V's).", "of_which_eV": {"spin–orbit": 0.01}}, "adiabatic_electron_affinity": {"of_which_eV": {"zero-point": 0.07, "spin–orbit": 0.02}}, "anion's_vertical_detachment_energy": {"eV": {"ωB97M-V": 0.63, "PBE0-D3(BJ)": 0.64, "r²SCAN-D4": 0.69, "B2GP-PLYP-D3(BJ)": 0.63}, "agreement": "They agree on its sign, and span 0.06 eV (10% of ωB97M-V's).", "of_which_eV": {"spin–orbit": 0.01}}, "the_ion's_relaxation_from_the_neutral's_structure_in_ωB97M-V_eV": -0.23, "the_extra_electron's_orbital_in_the_relaxed_anion_in_ωB97M-V": {"percent_on": {"Ru 4d": 65, "C 2p": 27}, "rms_radius_Å": 1.8, "without_that_electron_it_is_a": "singlet"}}, "breaking": {"a_threshold_is": "The least energy that an electron has to bring, for two parts at rest in their lowest forms. An ion can appear later than that, since no barrier or rate of breaking is calculated, and attachment happens only at the molecule's resonances, which aren't calculated either. A negative threshold means that the step gives out energy. To break a bond into neutrals or an ion pair, an electron usually has to excite the molecule first, which can take several eV more than the energy given. Only the breaks that are listed were calculated, and another, such as one within a ligand or the loss of H2 or HX, may need less.", "breaks": [{"parts": [{"species": "RuMe", "name": "methylruthenium", "spins": {"RuMe": "quartet", "RuMe⁺": "quintet", "RuMe⁻": "triplet"}, "in_ωB97M-V_eV": {"adiabatic ionisation energy": 7.51, "adiabatic electron affinity": 0.7}}, {"species": "EtCp", "name": "ethylcyclopentadienyl radical", "spins": {"EtCp": "doublet", "EtCp⁺": "triplet", "EtCp⁻": "singlet"}, "in_ωB97M-V_eV": {"adiabatic ionisation energy": 7.92, "adiabatic electron affinity": 1.67}}], "thresholds": [{"bond dissociation energy at 0 K": "Ru(EtCp)Me → RuMe + EtCp", "eV": {"ωB97M-V": 3.9, "PBE0-D3(BJ)": 3.75, "r²SCAN-D4": 3.8, "B2GP-PLYP-D3(BJ)": 4.24}, "agreement": "They agree on its sign, and span 0.49 eV (13% of ωB97M-V's).", "of_which_eV": {"zero-point": -0.16, "spin–orbit": -0.03}}, {"dissociative ionisation": "e⁻ + Ru(EtCp)Me → RuMe⁺ + EtCp + 2 e⁻", "eV": {"ωB97M-V": 11.4, "PBE0-D3(BJ)": 11.21, "r²SCAN-D4": 11.26, "B2GP-PLYP-D3(BJ)": 11.69}, "agreement": "They agree on its sign, and span 0.48 eV (4% of ωB97M-V's).", "of_which_eV": {"zero-point": -0.15, "spin–orbit": -0.03}, "dissociation_energy_of_Ru(EtCp)Me⁺_into_these_in_ωB97M-V_eV": 4.65}, {"dissociative ionisation": "e⁻ + Ru(EtCp)Me → RuMe + EtCp⁺ + 2 e⁻", "eV": {"ωB97M-V": 11.82, "PBE0-D3(BJ)": 11.57, "r²SCAN-D4": 11.56, "B2GP-PLYP-D3(BJ)": 12.05}, "agreement": "They agree on its sign, and span 0.49 eV (4% of ωB97M-V's).", "of_which_eV": {"zero-point": -0.13, "spin–orbit": -0.03}, "dissociation_energy_of_Ru(EtCp)Me⁺_into_these_in_ωB97M-V_eV": 5.07}, {"dissociative attachment": "e⁻ + Ru(EtCp)Me → RuMe⁻ + EtCp", "eV": {"ωB97M-V": 3.2, "PBE0-D3(BJ)": 3.1, "r²SCAN-D4": 3.02, "B2GP-PLYP-D3(BJ)": 3.66}, "agreement": "They agree on its sign, and span 0.64 eV (20% of ωB97M-V's).", "of_which_eV": {"zero-point": -0.18, "spin–orbit": -0.03}, "dissociation_energy_of_Ru(EtCp)Me⁻_into_these_in_ωB97M-V_eV": 3.58}, {"dissociative attachment": "e⁻ + Ru(EtCp)Me → RuMe + EtCp⁻", "eV": {"ωB97M-V": 2.23, "PBE0-D3(BJ)": 2.14, "r²SCAN-D4": 2.23, "B2GP-PLYP-D3(BJ)": 2.51}, "agreement": "They agree on its sign, and span 0.37 eV (17% of ωB97M-V's).", "of_which_eV": {"zero-point": -0.18, "spin–orbit": -0.03}, "dissociation_energy_of_Ru(EtCp)Me⁻_into_these_in_ωB97M-V_eV": 2.61}, {"ion pair": "e⁻ + Ru(EtCp)Me → RuMe⁺ + EtCp⁻ + e⁻", "eV": {"ωB97M-V": 9.74, "PBE0-D3(BJ)": 9.6, "r²SCAN-D4": 9.69, "B2GP-PLYP-D3(BJ)": 9.96}, "agreement": "They agree on its sign, and span 0.36 eV (4% of ωB97M-V's).", "of_which_eV": {"zero-point": -0.18, "spin–orbit": -0.03}}]}, {"parts": [{"species": "Ru(EtCp)", "name": "(ethylcyclopentadienyl)ruthenium", "spins": {"Ru(EtCp)": "doublet", "Ru(EtCp)⁺": "singlet", "Ru(EtCp)⁻": "triplet"}, "in_ωB97M-V_eV": {"adiabatic ionisation energy": 5.52, "adiabatic electron affinity": 0.38}}, {"species": "CH3", "name": "methyl radical", "spins": {"CH3": "doublet", "CH3⁺": "singlet", "CH3⁻": "singlet"}, "in_ωB97M-V_eV": {"adiabatic ionisation energy": 9.74, "adiabatic electron affinity": 0.05}}], "thresholds": [{"bond dissociation energy at 0 K": "Ru(EtCp)Me → Ru(EtCp) + CH3", "eV": {"ωB97M-V": 2.97, "PBE0-D3(BJ)": 2.93, "r²SCAN-D4": 2.94, "B2GP-PLYP-D3(BJ)": 3.02}, "agreement": "They agree on its sign, and span 0.09 eV (3% of ωB97M-V's).", "of_which_eV": {"zero-point": -0.2, "spin–orbit": -0.01}}, {"dissociative ionisation": "e⁻ + Ru(EtCp)Me → Ru(EtCp)⁺ + CH3 + 2 e⁻", "eV": {"ωB97M-V": 8.49, "PBE0-D3(BJ)": 8.44, "r²SCAN-D4": 8.46, "B2GP-PLYP-D3(BJ)": 8.41}, "agreement": "They agree on its sign, and span 0.08 eV (1% of ωB97M-V's).", "of_which_eV": {"zero-point": -0.11, "spin–orbit": 0.0}, "dissociation_energy_of_Ru(EtCp)Me⁺_into_these_in_ωB97M-V_eV": 1.74}, {"dissociative ionisation": "e⁻ + Ru(EtCp)Me → Ru(EtCp) + CH3⁺ + 2 e⁻", "eV": {"ωB97M-V": 12.7, "PBE0-D3(BJ)": 12.93, "r²SCAN-D4": 13.09, "B2GP-PLYP-D3(BJ)": 12.8}, "agreement": "They agree on its sign, and span 0.39 eV (3% of ωB97M-V's).", "of_which_eV": {"zero-point": -0.15, "spin–orbit": -0.01}, "dissociation_energy_of_Ru(EtCp)Me⁺_into_these_in_ωB97M-V_eV": 5.95}, {"dissociative attachment": "e⁻ + Ru(EtCp)Me → Ru(EtCp)⁻ + CH3", "eV": {"ωB97M-V": 2.59, "PBE0-D3(BJ)": 2.42, "r²SCAN-D4": 2.28, "B2GP-PLYP-D3(BJ)": 2.52}, "agreement": "They agree on its sign, and span 0.31 eV (12% of ωB97M-V's).", "of_which_eV": {"zero-point": -0.23, "spin–orbit": -0.02}, "dissociation_energy_of_Ru(EtCp)Me⁻_into_these_in_ωB97M-V_eV": 2.97}, {"dissociative attachment": "e⁻ + Ru(EtCp)Me → Ru(EtCp) + CH3⁻", "eV": {"ωB97M-V": 2.91, "PBE0-D3(BJ)": 3.01, "r²SCAN-D4": 3.07, "B2GP-PLYP-D3(BJ)": 3.07}, "agreement": "They agree on its sign, and span 0.16 eV (5% of ωB97M-V's).", "of_which_eV": {"zero-point": -0.23, "spin–orbit": -0.01}, "dissociation_energy_of_Ru(EtCp)Me⁻_into_these_in_ωB97M-V_eV": 3.3}, {"ion pair": "e⁻ + Ru(EtCp)Me → Ru(EtCp)⁺ + CH3⁻ + e⁻", "eV": {"ωB97M-V": 8.44, "PBE0-D3(BJ)": 8.51, "r²SCAN-D4": 8.59, "B2GP-PLYP-D3(BJ)": 8.45}, "agreement": "They agree on its sign, and span 0.15 eV (2% of ωB97M-V's).", "of_which_eV": {"zero-point": -0.14, "spin–orbit": 0.0}}]}], "notes": ["In ωB97M-V the lowest dissociative ionisation here is e⁻ + Ru(EtCp)Me → Ru(EtCp)⁺ + CH3 + 2 e⁻, at 8.49 eV. It's the lowest in the other methods too.", "In ωB97M-V the lowest dissociative attachment here is e⁻ + Ru(EtCp)Me → RuMe + EtCp⁻, at 2.23 eV. It's the lowest in the other methods too."]}, "structures": [{"species": "Ru(EtCp)Me", "spin": "singlet", "spins_relaxed": ["singlet", "triplet", "quintet"], "starts_relaxed": {"by the learned potential": 46, "by DFT": 6}, "in_ωB97X-D3(BJ)": {"parts": [{"part": "Ru", "count": 1, "Hirshfeld_charge_e": 0.36}, {"part": "EtCp", "count": 1, "distances_Å": {"Ru–C": [2.072, 2.072, 2.101, 2.153, 2.217]}, "Hirshfeld_charge_e": -0.1}, {"part": "Me", "count": 1, "distances_Å": {"Ru–C": 2.056}, "Hirshfeld_charge_e": -0.26}], "angles_degrees": {"C–Ru–EtCp": [141]}, "zero_point_energy_eV": 4.81, "atoms_Å": "Ru 0.000 0.000 0.000; C -1.571 -1.250 -0.516; C -0.329 -1.981 -0.510; C 0.278 -2.715 -1.673; C 1.805 -2.747 -1.656; C 0.173 -1.915 0.846; C -0.777 -1.231 1.673; C -1.825 -0.786 0.830; H -2.223 -1.104 -1.377; H -0.076 -2.239 -2.601; H -0.118 -3.747 -1.679; H 2.195 -3.262 -2.548; H 2.210 -1.724 -1.640; H 2.189 -3.281 -0.773; H 1.113 -2.346 1.193; H -0.673 -1.026 2.737; H -2.678 -0.182 1.139; C 0.872 0.872 -1.645; H 1.934 1.079 -1.384; H 0.388 1.868 -1.760; H 0.858 0.378 -2.630"}}, {"species": "Ru(EtCp)Me⁺", "spin": "doublet", "⟨S²⟩_in_ωB97M-V": 0.76, "spins_relaxed": ["doublet", "quartet"], "starts_relaxed": {"by the learned potential": 32, "by DFT": 4}, "in_ωB97X-D3(BJ)": {"parts": [{"part": "Ru", "count": 1, "Hirshfeld_charge_e": 0.6, "Hirshfeld_spin": 0.82}, {"part": "EtCp", "count": 1, "distances_Å": {"Ru–C": [2.088, 2.088, 2.176, 2.193, 2.305]}, "Hirshfeld_charge_e": 0.43, "Hirshfeld_spin": 0.08}, {"part": "Me", "count": 1, "distances_Å": {"Ru–C": 1.99}, "Hirshfeld_charge_e": -0.02, "Hirshfeld_spin": 0.1}], "angles_degrees": {"C–Ru–EtCp": [127]}, "zero_point_energy_eV": 4.827, "atoms_Å": "Ru 0.000 0.000 0.000; C -0.748 -0.704 2.063; C -1.681 -0.969 1.022; C -3.106 -0.502 0.948; C -3.498 0.045 -0.426; C -1.020 -1.821 0.046; C 0.335 -2.007 0.469; C 0.504 -1.261 1.700; H -0.936 -0.064 2.927; H -3.272 0.256 1.728; H -3.747 -1.362 1.209; H -4.550 0.365 -0.425; H -2.890 0.926 -0.695; H -3.384 -0.709 -1.219; H -1.489 -2.263 -0.833; H 1.096 -2.615 -0.022; H 1.432 -1.179 2.268; C 0.514 -0.120 -1.919; H 1.535 0.325 -1.905; H -0.203 0.591 -2.389; H 0.528 -1.060 -2.484"}}, {"species": "Ru(EtCp)Me⁻", "spin": "doublet", "⟨S²⟩_in_ωB97M-V": 0.76, "spins_relaxed": ["doublet", "quartet"], "electronic_energies_of_other_low_spins_over_this_one_eV": {"quartet": {"ωB97M-V": 0.14, "PBE0-D3(BJ)": 0.17, "r²SCAN-D4": 0.19, "B2GP-PLYP-D3(BJ)": 0.32}}, "starts_relaxed": {"by the learned potential": 52, "by DFT": 6}, "in_ωB97X-D3(BJ)": {"parts": [{"part": "Ru", "count": 1, "Hirshfeld_charge_e": 0.12, "Hirshfeld_spin": 0.85}, {"part": "EtCp", "count": 1, "distances_Å": {"Ru–C": [2.095, 2.211, 2.238, 2.318, 2.329]}, "Hirshfeld_charge_e": -0.7, "Hirshfeld_spin": 0.1}, {"part": "Me", "count": 1, "distances_Å": {"Ru–C": 2.123}, "Hirshfeld_charge_e": -0.42, "Hirshfeld_spin": 0.05}], "angles_degrees": {"C–Ru–EtCp": [143]}, "zero_point_energy_eV": 4.739, "atoms_Å": "Ru 0.000 0.000 0.000; C -1.207 -1.821 -0.485; C 0.223 -2.046 -0.390; C 1.078 -2.613 -1.495; C 2.555 -2.235 -1.385; C 0.609 -1.876 0.999; C -0.555 -1.455 1.718; C -1.661 -1.419 0.806; H -1.820 -1.958 -1.378; H 0.678 -2.243 -2.455; H 0.978 -3.717 -1.516; H 3.133 -2.615 -2.245; H 2.651 -1.140 -1.338; H 3.005 -2.651 -0.468; H 1.591 -2.074 1.430; H -0.600 -1.211 2.781; H -2.682 -1.128 1.063; C 1.012 1.072 -1.527; H 2.044 1.381 -1.249; H 0.445 2.021 -1.702; H 1.085 0.579 -2.517"}}], "notes_on_the_results": {"doubts": ["The quartet of Ru(EtCp)Me⁻ lies too close to its doublet to be sure of its spin.", "The triplet of RuMe⁺ lies too close to its quintet to be sure of its spin.", "In ωB97M-V, RuMe⁻ is a mixture of spins (⟨S²⟩ is 2.24, against 2.00 for a pure triplet), and no energy is corrected for that.", "The methods disagree on the spin of EtCp⁺: the singlet is lower in ωB97M-V, by up to 0.08 eV. The relaxed EtCp⁺ is taken as the triplet in every method.", "The methods disagree on the spin of Ru(EtCp)⁻: the quintet is lower in ωB97M-V, by up to 0.06 eV. The relaxed Ru(EtCp)⁻ is taken as the triplet in every method.", "In B2GP-PLYP-D3(BJ), Ru(EtCp)Me⁻ at the neutral's structure slid away from the electronic state that it started in."]}, "run_times": ["search over shapes, conformers and spins, with the learned potential OrbMol-v2, 2 runs (5 to 21 atoms): 15 to 101 s each on 4 vCPUs (AMD EPYC).", "ωB97X-D3(BJ) relaxations of a neutral species, with its vibrations, and its single points in four functionals and with spin–orbit coupling, and its ions at that structure, its Hartree–Fock orbitals and its dipole in small fields, in PySCF, 3 runs (16 to 21 atoms): 939 to 2,745 s each on 8 vCPUs (AMD EPYC).", "search over the ions' shapes, conformers and spins, with the learned potential OrbMol-v2, 5 runs (4 to 21 atoms): 18 to 191 s each on 4 vCPUs (AMD EPYC).", "ωB97X-D3(BJ) relaxations of a cation, with its vibrations, and its single points in four functionals and with spin–orbit coupling, in PySCF, 3 runs (16 to 21 atoms): 622 to 1,706 s each on 8 vCPUs (AMD EPYC).", "ωB97X-D3(BJ) relaxations of an anion, with its vibrations, and its single points in four functionals and with spin–orbit coupling, in PySCF, 3 runs (16 to 21 atoms): 391 to 3,468 s each on 8 vCPUs (AMD EPYC, Intel Xeon).", "ωB97X-D3(BJ) relaxations of a neutral species, with its vibrations, and its single points in four functionals and with spin–orbit coupling, and its ions at that structure, its Hartree–Fock orbitals and its dipole in small fields, in PySCF, 2 runs (4 to 5 atoms): 35 to 458 s each on 4 vCPUs (AMD EPYC).", "ωB97X-D3(BJ) relaxations of a cation, with its vibrations, and its single points in four functionals and with spin–orbit coupling, in PySCF, 2 runs (4 to 5 atoms): 17 to 260 s each on 4 vCPUs (AMD EPYC).", "ωB97X-D3(BJ) relaxations of an anion, with its vibrations, and its single points in four functionals and with spin–orbit coupling, in PySCF, 2 runs (4 to 5 atoms): 29 to 591 s each on 4 vCPUs (AMD EPYC)."]}